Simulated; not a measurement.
{"formula": "CrGa12Al6", "space_group": "P-1", "property": "orbital make-up of the electronic states", "method": {"name": "r²SCAN, with Löwdin's projections of the states", "program": "our DFT code", "known_error": "In our tests on 61 crystals, our DFT code and VASP agreed within 0.05 eV on a centre and 1 point on a share nine times in ten, but another choice of orbitals often changes a share by 10 to 60% of itself, and typically moves a centre by 0.1 eV, or by 0.3 for an early metal's d and 0.7 for a metal's p."}, "notes": ["Our DFT code projects the states on free atoms' orbitals, made orthogonal by Löwdin's method, and our own script averages over energy, so counts and shares are approximate.", "A shell's centre is the mean energy of the middle 80% of its filled states, over all its element's atoms, and its marks are the means around their 10% and 90% points. Its count includes its share of the bonds, so a formally empty shell has one too.", "Energies are from the Fermi level, and states are counted down to −17 eV. A shell may have gaps between its marks, so its centre is a mean and needn't be a level. Weight in a distant band can pull a mark far out, and the centre too.", "Densities of states are of both spins, and are converged to about 5%, except beside narrow peaks and in dips. Those at the Fermi level are averaged over about 0.1 eV, so beside a steep edge they take in its tail.", "The rest of the states lies in shells that aren't named, such as most elements' outer s, or in no orbital, as between the atoms. Most metals' empty p shells aren't projected on, so their neighbours' counts and shares take in part of that weight.", "The remaining notes are on the crystal's structure and ground state.", "r²SCAN puts the magnetic metals Cr, Fe and Co too low in energy beside many of their compounds, so one that has been made can seem unstable, most of all where that element is among its competing phases.", "r²SCAN can give a metal moments that are too large, or that the real one lacks, and can choose the wrong order."], "structure": {"cell": {"a": 6.936, "b": 7.204, "c": 7.23, "alpha": 74.6, "beta": 79.92, "gamma": 80.55}, "sites": [["Cr", "1a", 0, 0, 0], ["Ga", "2i", 0.0026, 0.6727, 0.8593], ["Ga", "2i", 0.1431, 0.9773, 0.3448], ["Ga", "2i", 0.2436, 0.5012, 0.5522], ["Ga", "2i", 0.3349, 0.1378, 0.9848], ["Ga", "2i", 0.4386, 0.8059, 0.5246], ["Ga", "2i", 0.4931, 0.4659, 0.8113], ["Al", "2i", 0.1006, 0.6324, 0.2202], ["Al", "2i", 0.2076, 0.1243, 0.6389], ["Al", "2i", 0.348, 0.7998, 0.8995]], "relaxed_in": "r²SCAN", "starting_structure": "a calculated one from the Alexandria database"}, "values": {"filled_shells": {"Cr 3d": {"electrons_per_atom": 5.3, "centre_eV": -2.13, "lower_mark_eV": -4.7, "upper_mark_eV": -0.6}, "Ga 4s": {"electrons_per_atom": 1.1, "centre_eV": -6.06, "lower_mark_eV": -10.1, "upper_mark_eV": -1.4}, "Ga 4p": {"electrons_per_atom": 2.0, "centre_eV": -3.95, "lower_mark_eV": -8.9, "upper_mark_eV": -0.7}, "Al 3p": {"electrons_per_atom": 2.0, "centre_eV": -4.4, "lower_mark_eV": -9.1, "upper_mark_eV": -1.0}}, "states_at_the_fermi_level_per_eV_per_atom": 0.35, "mean_states_per_eV_per_atom_in_ranges_from_the_fermi_level": {"−1.5 to 0 eV": 0.38, "−0.3 to 0 eV": 0.35, "0 to 0.3 eV": 0.36, "0 to 1.5 eV": 0.4}, "shares_at_the_fermi_level_percent": {"Ga 4p": 45, "Al 3p": 17, "Ga 4s": 16, "Cr 3d": 13, "the rest": 10}, "states_at_the_fermi_level_per_eV_per_atom_of_its_element": {"Cr 3d": 0.84, "Ga 4s": 0.088, "Ga 4p": 0.25, "Al 3p": 0.19}}, "ground_state": {"method": "r²SCAN", "program": "our DFT code", "energy_above_hull_meV_per_atom": 119, "magnetic_order": "antiferromagnetic"}, "notes_on_the_results": {"notes": ["Within 1.5 eV of the Fermi level the density of states, per eV and atom and averaged over about 0.1 eV, is highest (0.44) at the lower end of that range. Within 1.5 eV of the Fermi level it is lowest (0.35) at −0.20 eV.", "The remaining notes are on the crystal's structure and ground state.", "The crystal's relaxation began in space group R-3 with 19 atoms in the primitive cell, and didn't keep that symmetry."]}, "run_times": {"this_property": ["Our DFT code, r²SCAN single point with density of states (38 atoms, 80 k-points, 560-point k-mesh for the density of states, spin-polarised): 13 min on 16 vCPUs (Intel Xeon)."]}}